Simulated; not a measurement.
{"formula": "Cd4As2I3", "space_group": "Pa-3", "property": "relaxed structure and ground state", "method": {"name": "optB88-vdW", "program": "VASP 6.6.1", "in_general": "The crystal is relaxed with density functional theory in VASP, a plane-wave PAW code, using optB88-vdW, a nonlocal van der Waals functional, with spin. DFT starts from a learned potential's guess (PET-MAD or PET-OMat) where that lies near the starting structure, and from the starting structure too where the guess goes far. A few collinear magnetic orders are tried wherever a moment survives, and the relaxation keeps the starting symmetry unless such an order lowers it. All this is at 0 K, for perfectly ordered crystals, without zero-point energy, spin–orbit coupling or a Hubbard U. VASP gives the energies, forces and stresses, and our own optimiser moves the atoms and the cell, with the stress corrected for the finite cutoff.", "caveats": ["Spin–orbit coupling, which is left out, may narrow this gap. In our tests on 207 iodides, pooled over methods from PBE and r²SCAN to hybrids and G₀W₀, it took 0.2 eV off the gap in the median, and up to 0.5."]}, "structure": {"cell": {"a": 13.173}, "sites": [["Cd", "8c", 0.2184, 0.2184, 0.2184], ["Cd", "24d", 0.0002, 0.2442, 0.5327], ["As", "8c", 0.1043, 0.1043, 0.1043], ["As", "8c", 0.4463, 0.4463, 0.4463], ["I", "24d", 0.0612, 0.7419, 0.6884]], "relaxed_in": "optB88-vdW", "starting_structure": "a measured one from the Crystallography Open Database", "before_relaxation": {"space_group": "Pa-3", "cell": {"a": 12.993}, "sites": [["Cd", "8c", 0.2176, 0.2176, 0.2176], ["Cd", "24d", 0.0048, 0.2417, 0.5341], ["As", "8c", 0.1033, 0.1033, 0.1033], ["As", "8c", 0.4467, 0.4467, 0.4467], ["I", "24d", 0.0631, 0.7433, 0.6862]]}}, "values": {"volume_Å3_per_atom": 31.75, "density_g_per_cm3": 5.7, "formation_energy_eV_per_atom": -0.366, "band_gap_eV": 1.19, "least_direct_gap_eV": 1.19, "magnetic_order": "none"}, "measured": ["Measured at an unlisted temperature: a = 12.993 Å (Gallay et al., Acta Crystallographica B, 1975; COD 1001624). The relaxed volume is 4.2% larger. In the measured cell, the relaxed fractional coordinates put every atom within 0.07 Å of its measured place."], "notes_on_the_results": {"notes": ["Relaxed Cd₄As₂I₃: space group Pa-3, 72 atoms in the primitive cell, 31.75 Å³ per atom, 5.70 g/cm³", "Neighbours: Cd1 has 1 As at 2.60 Å and 3 I at 2.98 Å [CdAsI₃, with angles of 89 and 126°]. Cd2 has 2 As at 2.60 and 2.62 Å (147° apart) and 4 I at 3.03 to 3.76 Å. As1 has 4 Cd at 2.60 Å. As2 has 1 As at 2.45 Å and 3 Cd at 2.62 Å. I has 5 Cd at 2.98 to 3.76 Å. The shortest Cd–Cd distance is 3.81 Å.", "Formation energy: −0.366 eV per atom, from hcp Cd (space group P6_3/mmc), grey As (space group R-3m) and solid I₂ (space group Cmce).", "Magnetism: no moments survive from a start with parallel spins.", "Band gap (optB88-vdW): 1.19 eV, direct, at Γ. The valence bands are as high at a point near k = (0.33, 0, 0), to within 0.01 eV. Spin–orbit coupling, which is left out, may narrow this gap. In our tests on 207 iodides, pooled over methods from PBE and r²SCAN to hybrids and G₀W₀, it took 0.2 eV off the gap in the median, and up to 0.5. Here k is in the reciprocal axes of the conventional cell."]}, "run_times": {"this_calculation": ["The learned potential PET-MAD, first guess at the structure, which DFT may not use (72 atoms): 12 s on 4 vCPUs (Intel Xeon).", "VASP, optB88-vdW single point, 2 runs (72 atoms): 17 min (4 k-points, spin-polarised, light settings) and 19 min (3×3×3 k-mesh) on 32 vCPUs (AMD EPYC).", "The learned potential PET-OMat, finite-difference Hessian to precondition DFT's relaxation (72 atoms): 11 s on 4 vCPUs (Intel Xeon).", "VASP, optB88-vdW relaxation (72 atoms, 4 k-points, 3 steps): 32 min on 32 vCPUs (AMD EPYC).", "VASP, optB88-vdW single point with band energies (72 atoms, 4 k-points, bands at 9 k-points): 88 min on 32 vCPUs (Intel Xeon).", "Together these used 84 vCPU-hours."]}}